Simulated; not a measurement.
{"formula": "Na3ScBr6", "space_group": "P-31c", "property": "refractive index and optical absorption", "method": {"name": "r²SCAN+rVV10 by independent particles, moved to HSE06's gap, without excitons, local fields, phonons or spin–orbit coupling", "program": "dft", "known_error": "In our tests on 54 crystals with direct gaps over 1.2 eV, it missed the refractive index measured below the gap by 3% on average, while Abbe numbers were about a quarter too high, and absorption near the edge was often only half the measured."}, "notes": ["The onsets rest on HSE06's gap, which is too narrow in such halides, and leave out excitons, which lower a real edge and so take back part of that error. In our tests on five, that gap lay from 1.5 eV under the measured edge of absorption to 0.3 above it.", "The remaining notes are on the crystal's structure and ground state.", "The gap of a halide in r²SCAN+rVV10 is typically 25 to 35% too narrow, by our tests."], "caution": "Some of these results are doubtful; see the notes after them.", "values": {"refractive_index_at_long_wavelengths": 1.77, "electronic_permittivity": 3.12, "refractive_index_at_589_nm": 1.81, "refractive_index_at_589_nm_by_polarisation": {"across c": 1.8, "along c": 1.82}, "birefringence_at_long_wavelengths": 0.013, "birefringence_at_589_nm": 0.015, "abbe_number": 26, "onset_of_direct_absorption_at_1_per_μm_eV": 4.82, "onset_above_band_gap_eV": 0.01, "onset_of_direct_absorption_at_10_per_μm_eV": 4.9, "direct_absorption_at_589_nm_per_μm": 0, "efficiency_of_an_ideal_solar_cell_0.5_μm_thick_by_direct_absorption_percent": 0.0}, "structure": {"cell": {"a": 7.182, "c": 12.99}, "sites": [["Na", "2a", 0, 0, 0.25], ["Na", "4f", "1/3", "2/3", 0.5343], ["Sc", "2c", "1/3", "2/3", 0.25], ["Br", "12i", 0.0426, 0.3612, 0.129]], "relaxed_in": "r²SCAN+rVV10", "starting_structure": "a measured one from the Crystallography Open Database"}, "ground_state": {"method": "r²SCAN+rVV10", "program": "dft", "energy_above_hull_meV_per_atom": 13, "magnetic_order": "none"}, "notes_on_the_results": {"notes": ["Every transition is moved up by 1.01 eV, which makes the least direct gap 4.81 eV, as in HSE06. That is also its band gap.", "The transition across r²SCAN+rVV10's least direct gap, at Γ, is weak: its Kane energy 2|p|²/m is 0.50 eV, as a mean over polarisations (0.00 across c and 1.5 along c). The first transition at that point whose mean Kane energy is 1 eV or more lies 0.30 eV higher. But absorption is strong just above that gap, so the transition across the least direct gap doesn't describe the edge.", "The polarisations' onsets lie close together: their spread, from where one reaches 1 per μm to where all do, is 0.05 eV.", "Up to 12 eV, the mean ε₂, smoothed, has peaks of 3.5 at 5.3 eV, 2.8 at 6.4 eV, 2.3 at 7.4 eV and 2.5 at 8.0 eV.", "Spin–orbit coupling, which is left out, narrows the least direct gap by 0.17 eV, and may move the onsets by as much."]}, "run_times": {"this_property": ["HSE06 single point with band energies (20 atoms, 12 k-points, bands at 4 k-points): 34 s on 16 vCPUs (AMD EPYC).", "r²SCAN+rVV10 single point with independent-particle optics, 2 runs (20 atoms, 48 k-points): 45 s (1 k-point for the optics, 60 empty bands) and 14 min (113 empty bands) on 4 vCPUs (AMD EPYC).", "Together these used 68 vCPU-minutes."]}}